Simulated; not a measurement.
{"formula": "Mn2BrF3", "space_group": "P-3m1", "property": "orbital make-up of the electronic states", "method": {"name": "r²SCAN+U+rVV10 (U = 1.7 eV on Mn), with Löwdin's projections of the states", "program": "our DFT code", "known_error": "In our tests on eleven compounds of Cr to Ni, VASP's U, which acts on other orbitals than our DFT code's, gave the d states 1 to 9 points more of the valence edge, in one made the lowest empty state another band's, and moved the d states' centre up by up to 0.4 eV and the anion's p down by up to 0.6 in the five where those were compared, while another choice of orbitals often changes a share by 10 to 60% of itself."}, "notes": ["Our DFT code projects the states on free atoms' orbitals, made orthogonal by Löwdin's method, and our own script averages over energy, so counts and shares are approximate.", "A shell's centre is the mean energy of the middle 80% of its filled states, over all its element's atoms, and its marks are the means around their 10% and 90% points. Its count includes its share of the bonds, so a formally empty shell has one too.", "What a shell has below the lowest energy that is counted, as in the 2s bands of N, O and F, is left out, so its count can be short.", "Energies are from the valence-band top, and states are counted down to −12 eV. A shell may have gaps between its marks, so its centre is a mean and needn't be a level. Weight in a distant band can pull a mark far out, and the centre too.", "The U lowers the filled states of the shell that it acts on and raises the empty ones, so these figures depend on its size.", "The shares of the highest filled and the lowest empty state are means over any states that are degenerate with them. Those within 0.3 eV can differ, since a flatter band nearby can outweigh that state.", "These states are calculated without spin–orbit coupling, which would split Br 4p.", "The remaining notes are on the crystal's structure and ground state.", "In our tests on five chlorides and bromides, the gap in r²SCAN with a U was up to 1.5 eV too narrow. We have tested no fluoride, whose gap may be several eV too narrow.", "r²SCAN+U+rVV10 can choose the wrong magnetic order, or give one to a crystal that really has none."], "caution": "Some of these results are doubtful; see the notes after them.", "structure": {"cell": {"a": 6.771, "c": 5.404}, "sites": [["Mn", "1a", 0, 0, 0], ["Mn", "3e", 0.5, 0, 0], ["Br", "2d", "1/3", "2/3", 0.3348], ["F", "6i", 0.169, 0.831, 0.8392]], "relaxed_in": "r²SCAN+U+rVV10 (U = 1.7 eV on Mn)", "starting_structure": "a calculated one from the Alexandria database"}, "values": {"filled_shells": {"Mn 3d": {"electrons_per_atom": 5.2, "centre_eV": -2.38, "lower_mark_eV": -5.1, "upper_mark_eV": -0.5}, "Br 4p": {"electrons_per_atom": 5.6, "centre_eV": -2.1, "lower_mark_eV": -4.0, "upper_mark_eV": -0.7}, "F 2p": {"electrons_per_atom": 5.7, "centre_eV": -4.59, "lower_mark_eV": -5.8, "upper_mark_eV": -2.5}}, "shares_within_0.3_eV_of_the_valence_band_top_percent": {"Mn 3d": 45, "Br 4p": 38, "F 2p": 16, "the rest": 1}, "shares_within_0.3_eV_of_the_conduction_band_bottom_percent": {"Br 4p": 6, "F 2p": 3, "Mn 3d": 1, "the rest": 90}, "shares_of_the_highest_filled_state_percent": {"Br 4p": 48, "Mn 3d": 38, "F 2p": 13}, "shares_of_the_lowest_empty_state_percent": {"Br 4p": 5, "F 2p": 2, "Mn 3d": 1, "the rest": 92}, "other_spins_edge_below_the_valence_band_top_eV": 1.64, "other_spins_edge_above_the_conduction_band_bottom_eV": 0.58, "top_and_bottom_have_opposite_spins": false}, "ground_state": {"method": "r²SCAN+U+rVV10", "program": "our DFT code", "energy_above_hull_meV_per_atom": 92, "magnetic_order": "ferromagnetic", "kind_of_order_is_decided_in_this_method": false}, "notes_on_the_results": {"notes": ["The rest of the states lies in shells that aren't named, such as most elements' outer s, or in no orbital, as between the atoms. At the conduction-band bottom it is so large that the named shells are a poor description. Most metals' empty p shells aren't projected on, so their neighbours' counts and shares take in part of that weight.", "The remaining notes are on the crystal's structure and ground state.", "The magnetic order is undecided, since the lowest states are too close to rank with confidence.", "The gap depends on the order: in r²SCAN+U+rVV10 and on the same k-points, another state, with opposed spins and no net moment, has a gap that is 0.35 eV wider."]}, "run_times": {"this_property": ["Our DFT code, r²SCAN+U+rVV10 single point with density of states (12 atoms, 5×5×5 k-mesh, 10×10×10 k-mesh for the density of states, spin-polarised): 35 s on 16 vCPUs (Intel Xeon)."]}}